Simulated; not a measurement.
{"formula": "Hf2Zn3Al", "space_group": "Pmm2", "property": "electric field gradients and quadrupole couplings", "method": {"name": "r²SCAN", "program": "dft", "known_error": "In our tests on 74 crystals, 83 quadrupole couplings of various elements lay typically 10% from the measured ones, and within 25% four times in five, though small ones can be far off."}, "notes": ["The gradients are for atoms at rest. Vzz is the tensor's principal value of largest size. A coupling is the size of eQVzz/h, for the isotope's tabulated quadrupole moment Q (Stone, IAEA, INDC(NDS)-0833, 2021). A site's number counts its element's sites in the structure's order.", "Spin–orbit coupling is left out, which can move the gradients at and beside Hf. In our tests it moved some heavy elements' by next to nothing, and Bi's in Bi₂Se₃ by over half."], "structure": {"cell": {"a": 3.14, "b": 4.295, "c": 7.426}, "sites": [["Hf", "1a", 0, 0, 0], ["Hf", "1b", 0, 0.5, 0.4973], ["Zn", "1c", 0.5, 0, 0.3313], ["Zn", "1c", 0.5, 0, 0.6623], ["Zn", "1d", 0.5, 0.5, 0.1678], ["Al", "1d", 0.5, 0.5, 0.8319]], "relaxed_in": "r²SCAN", "starting_structure": "a calculated one from the Alexandria database"}, "values": {"sites": {"Hf1": {"Vzz_1e21_V_per_m2": -29.7, "asymmetry": 0.02, "isotope": "177Hf", "quadrupole_coupling_size_MHz": 2417, "highest_NQR_line_MHz": 518}, "Hf2": {"Vzz_1e21_V_per_m2": -30.9, "asymmetry": 0.02, "isotope": "177Hf", "quadrupole_coupling_size_MHz": 2522, "highest_NQR_line_MHz": 540}, "Zn1": {"Vzz_1e21_V_per_m2": 4.21, "asymmetry": 0.14, "isotope": "67Zn", "quadrupole_coupling_size_MHz": 12.4, "highest_NQR_line_MHz": 3.71}, "Zn2": {"Vzz_1e21_V_per_m2": 4.02, "asymmetry": 0.21, "isotope": "67Zn", "quadrupole_coupling_size_MHz": 11.9, "highest_NQR_line_MHz": 3.53}, "Zn3": {"Vzz_1e21_V_per_m2": 4.6, "asymmetry": 0.24, "isotope": "67Zn", "quadrupole_coupling_size_MHz": 13.6, "highest_NQR_line_MHz": 4.03}, "Al": {"Vzz_1e21_V_per_m2": 1.97, "asymmetry": 0.13, "Vzz_axis": "along a", "isotope": "27Al", "quadrupole_coupling_size_MHz": 6.97, "highest_NQR_line_MHz": 2.08}}}, "ground_state": {"method": "r²SCAN", "program": "dft", "energy_above_hull_meV_per_atom": 5, "magnetic_order": "none"}, "notes_on_the_results": {"notes": ["By Löwdin's projections, Al's p orbital along the axis of Vzz holds 0.83 electrons, and the two across it 1.04 each on average. These counts move charge from anions to cations, so they compare only between sites with like neighbours, and to about 0.03 electron. In our tests such counts followed large changes of a gradient, but not always those of about 10%.", "At Hf1, Hf2, Zn1, Zn2 and Zn3, a coarser mesh of k-points may change the gradient by up to a quarter, or by 0.04 × 10²¹ V/m² where it is small."]}, "run_times": {"this_property": ["r²SCAN single point with electric field gradients (6 atoms, 3,952 k-points): 32 s on 16 vCPUs (AMD EPYC).", "r²SCAN single point with electric field gradients (6 atoms, 1,848 k-points): 56 s on 4 vCPUs (AMD EPYC).", "r²SCAN single point (6 atoms, 880 k-points): 42 s on 4 vCPUs (AMD EPYC).", "Together these used 15 vCPU-minutes."]}}